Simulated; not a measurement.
{"formula": "Sr2Ge3O8", "space_group": "C2/m", "property": "point defect", "of": {"defect": "V on Ge's site", "site": ["Ge", "4h", 0, 0.2639, 0.5]}, "method": {"name": "r²SCAN supercell at one k-point, searched from several starting structures in PBEsol, corrected for its size, and set against HSE06's band edges", "program": "VASP 6.6.1, with our DFT code for the band edges and the permittivity, and pydefect 0.10.1 for the correction", "known_error": "Twenty-nine levels of Ti to Cu, nearly all in tetrahedral semiconductors, were 0.2 eV from measured ones on average, but both in gaps of over 3.5 eV were 0.8 too high; formation energies were 0.5 eV off for Schottky and Frenkel pairs, nearly all in halides, and a like calculation of neutral oxygen vacancies was 0.8 eV off."}, "notes": ["Where V has a partly filled d or f shell, its levels are less sure, since r²SCAN misplaces such a shell.", "The remaining notes are on the crystal's structure and ground state.", "The gap in r²SCAN is typically 20 to 30% too narrow, by our tests."], "caution": "Some of these results are doubtful; see the notes after them.", "values": {"host_band_gap_eV": 4.67, "stable_charges": [1, 0, -1], "transition_levels": [{"charges": "+1/0", "above_valence_band_eV": 2.15, "below_conduction_band_eV": 2.51}, {"charges": "0/-1", "above_valence_band_eV": 3.71, "below_conduction_band_eV": 0.96}], "formation_energy_with_fermi_level_at_valence_band_top_eV": {"+1": -1.96, "0": 0.19, "-1": 3.9}, "formation_energy_with_fermi_level_in_mid_gap_eV": 0.19, "growth_for_these_energies": {"favours_the_defect": "most", "chemical_potentials_from_elements_at_0_K_eV": {"V": -2.77, "Ge": 0.0}, "in_equilibrium_with": ["the phases into which the crystal would decompose, in its place", "elemental Ge", "solid SrGeO₃ from the Materials Project", "solid SrGe₄O₉ from the Materials Project", "solid Sr₃V₂O₈ from the Materials Project"]}, "unpaired_electrons": {"+1": 0, "0": 1, "-1": 2}, "capture_of_a_carrier": {"charge_before": 1, "captures": "electron", "zero_phonon_line_eV": 2.51, "relaxation_energy_eV": 0.97, "mean_phonon_energy_meV": 73, "huang_rhys_factor": 13.4, "classical_barrier_to_nonradiative_capture_eV": 0.61, "emission_peak_if_radiative_eV": 1.54, "emission_width_at_300_K_eV": 0.66}}, "structure": {"cell": {"a": 11.768, "b": 5.973, "c": 4.969, "beta": 109.83}, "sites": [["Sr", "4i", 0.2778, 0, 0.8312], ["Ge", "2a", 0, 0, 0], ["Ge", "4h", 0, 0.2639, 0.5], ["O", "4i", 0.0936, 0, 0.3969], ["O", "4i", 0.3983, 0, 0.5256], ["O", "8j", 0.0904, 0.218, 0.8828]], "relaxed_in": "r²SCAN", "starting_structure": "a calculated one from the Alexandria database"}, "ground_state": {"method": "r²SCAN", "program": "our DFT code", "energy_above_hull_meV_per_atom": 51, "magnetic_order": "none"}, "notes_on_the_results": {"notes": ["Charges from +1 to −1 were calculated, in a supercell of 78 atoms whose images lie 9.9 Å apart. There, at one mean-value k-point, away from Γ, VASP relaxed 15 defect structures with PBEsol, and then, with r²SCAN, the best at each charge that the defect held. A relaxation stops, often at its first step in the second functional, once it is predicted to gain under 4 meV more in the first or 8 meV in the second, and that gain is counted. One that runs out of steps may have up to 50 meV left. The size correction (after Kumagai and Oba) uses a static permittivity of 8.1 to 15.4 by axis. Of two sites it is on the one that is lowest at a charge of +1, by 0.57 eV in PBEsol. Its other charges were started only there, and on another site its levels may differ.", "Aligned by the mean electrostatic potential, HSE06's valence-band top lies 0.86 eV below r²SCAN's, and its conduction-band bottom 0.32 eV above r²SCAN's, whose gap is 3.49 eV with the supercell's settings. Unless it is said below, a deep level stays put while those edges move, so its depth changes by that edge's shift.", "At a charge of +1, it has 6 O at 1.79 to 2.15 Å, where Ge had 6 O at 1.86 to 2.08 Å. At a charge of 0, with one unpaired electron and 87% of the atoms' spin on one V, it has 6 O at 1.86 to 2.21 Å, where Ge had 6 O at 1.86 to 2.08 Å. At a charge of −1, with two unpaired electrons and 94% of the atoms' spin on one V, it has 6 O at 1.97 to 2.21 Å, where Ge had 6 O at 1.86 to 2.08 Å.", "These energies put the crystal 51 meV per atom above its competing phases of other formulas, so it is taken as level with them, which narrows the chemical potentials' range or fixes them.", "At a charge of +1 the defect can capture an electron from the conduction-band bottom, which frees 2.51 eV. The atoms then move, by 1.5 amu^½ Å in mass-weighted distance, and give 0.97 eV to phonons, so the emission peaks at 1.54 eV. Of that relaxation, 0.39 eV is the correction for the cell's size, mostly for the ions' polarisation beyond it. The motion and its forces are only those within the cell. By the forces that set off that motion, the phonons' mean energy is 73 meV, and so the Huang–Rhys factor is 13. That makes the band 0.62 eV wide at half its height in the cold, and 0.66 eV at 300 K. The two states' parabolas cross 0.61 eV up, which is the classical barrier to capture without light. Any error in HSE06's gap passes into these energies. Stiff modes rule the phonons' mean energy, so the Huang–Rhys factor is a lower bound. This isn't the light of a transition within V's own d or f shells, which wasn't calculated. In our tests in GaN, this method's emission peaks were 0.15 to 0.9 eV too low.", "O₂ is taken as no richer than at 1000 K and 1 bar, and all else is at 0 K. With the Fermi level less than 1.96 eV above the valence-band top, or less than 0.77 eV below the conduction-band bottom, its energy is below zero, so it would form until it had pushed the Fermi level back. No growth is in equilibrium with so unstable a crystal. Its own atoms' chemical potentials are on average 0.05 eV higher than those that are used, and one element's may be many times that, which would shift the formation energies, but not the levels.", "Only the nearest neighbours are listed, so longer bonds may be left out. HSE06 often makes so wide a gap too narrow, by a few tenths of an eV or, in the widest, by over 2 eV, so levels may lie further from one edge or both than is given, and one just inside the true gap may be missed. The edges' error also passes into the formation energies of charged states, and of those with a shallow or localised carrier."]}, "run_times": {"this_property": ["Our DFT code, r²SCAN single point (13 atoms, 60 k-points): 10 s on 4 vCPUs (Intel Xeon).", "Our DFT code, HSE06 single point with band energies (13 atoms, 32 k-points, bands at 2 k-points): 39 s on 16 vCPUs (Intel Xeon).", "Our DFT code, r²SCAN single point with band energies (13 atoms, 135 k-points, bands at 4 k-points): 15 s on 4 vCPUs (Intel Xeon).", "Our DFT code, r²SCAN DFPT Γ-point phonons, permittivity and Born charges with their ground state (13 atoms, 60 k-points, further k-points of its own for the field's response): 25 s on 16 vCPUs (AMD EPYC).", "pydefect, finite-size charge corrections, 15 runs: 2 to 3 s each on 4 vCPUs (Intel Xeon), summing to 32 s.", "Its runs, timed or not, include those on the perfect crystal, and any on an element, but not those behind its hull of competing phases."]}}